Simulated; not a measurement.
{"formula": "LiMnGeO4", "space_group": "Imma", "property": "refractive index and optical absorption", "method": {"name": "r²SCAN+U by independent particles, moved to HSE06's gap, without excitons, local fields, phonons or spin–orbit coupling", "program": "dft", "known_error": "We have no test on magnets, and in our tests on 54 other crystals with direct gaps over 1.2 eV, it missed the refractive index measured below the gap by 3% on average."}, "notes": ["In a magnet one shift for all transitions is crude, and those within an ion's own shell, which colour many such crystals, are missing.", "The onsets share the error of HSE06's gap. In our tests on 44 magnetic insulators of 3d metals, HSE06 missed the measured gap, mostly an edge of absorption, by 0.7 eV on average, and was usually too wide.", "Coordinates of k are in the reciprocal axes of the conventional cell.", "The remaining notes are on the crystal's structure and ground state.", "In our tests on oxides, the gap in r²SCAN with a U missed measured ones by 0.5 eV on average, and was about as often too wide as too narrow.", "r²SCAN+U can choose the wrong magnetic order, or give one to a crystal that really has none."], "values": {"refractive_index_at_long_wavelengths": 1.94, "electronic_permittivity": 3.77, "refractive_index_at_589_nm": 2.0, "refractive_index_at_589_nm_by_polarisation": {"along a": 2.0, "along b": 2.08, "along c": 1.91}, "birefringence_at_long_wavelengths": 0.161, "birefringence_at_589_nm": 0.171, "abbe_number": 17, "onset_of_direct_absorption_at_1_per_μm_eV": 3.1, "onset_above_band_gap_eV": 0.18, "onset_of_direct_absorption_at_10_per_μm_eV": 3.33, "direct_absorption_at_589_nm_per_μm": 0, "efficiency_of_an_ideal_solar_cell_0.5_μm_thick_by_direct_absorption_percent": 3.2}, "structure": {"cell": {"a": 5.649, "b": 5.732, "c": 8.77}, "sites": [["Li", "4e", 0, 0.25, 0.6145], ["Mn", "4a", 0, 0, 0], ["Ge", "4c", 0.25, 0.25, 0.25], ["O", "8h", 0, 0.0295, 0.2519], ["O", "8i", 0.2277, 0.25, 0.0283]], "relaxed_in": "r²SCAN+U (U = 1.7 eV on Mn)", "starting_structure": "a guess, made by putting other elements into another crystal's structure, and relaxing or resizing it with learned potentials"}, "ground_state": {"method": "r²SCAN+U", "program": "dft", "energy_above_hull_meV_per_atom": 0, "magnetic_order": "antiferromagnetic"}, "notes_on_the_results": {"notes": ["Every transition is moved up by 1.55 eV, which makes the least direct gap 3.10 eV, as in HSE06. The band gap in HSE06 is 2.92 eV, and without phonons nothing is absorbed between the two.", "The transition across r²SCAN+U's least direct gap, at a point near k = (0.33, 0.5, 0.5), is weak: its Kane energy 2|p|²/m is 0.12 eV, as a mean over polarisations (0.00 along a, 0.07 along b and 0.30 along c). No transition at that point up to 3.0 eV higher has a mean Kane energy of 1 eV.", "Some polarisation reaches 1 per μm at 3.10 eV, and at 3.18 eV all of them do, a spread of 0.09 eV. By axis, it is first reached at 3.18 eV along a, 3.10 eV along b and 3.10 eV along c.", "Up to 10 eV, the mean ε₂, smoothed by 0.1 eV, has peaks of 1.4 at 3.5 eV, 3.1 at 5.4 eV and 4.2 at 8.0 eV.", "Sunlight (AM1.5G) offers 2.3 mA/cm² above the band gap of 2.92 eV, of which a film 500 nm thick on a mirror, with no reflection at its front, absorbs 1.3 by direct transitions. With only the radiative loss of a perfect absorber with that gap, a film's efficiency would be 3.2%."]}, "run_times": {"this_property": ["HSE06 single point with band energies (14 atoms, 48 k-points, bands at 4 k-points, spin-polarised): 38 s on 16 vCPUs (Intel Xeon).", "r²SCAN+U single point with independent-particle optics (14 atoms, 300 k-points, 150-point k-mesh for the optics, 101 bands, k·p interpolation between the k-points, spin-polarised): 52 s on 16 vCPUs (Intel Xeon).", "r²SCAN+U single point with independent-particle optics (14 atoms, 300 k-points, 1 k-point for the optics, 29 empty bands, spin-polarised): 34 s on 16 vCPUs (Intel Xeon).", "Together these used 33 vCPU-minutes."]}}